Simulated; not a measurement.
{"formula": "Zn2Sc2O5", "space_group": "R3m", "property": "orbital make-up of the electronic states", "method": {"name": "r²SCAN, with Löwdin's projections of the states", "program": "our DFT code", "known_error": "In our tests on 61 crystals, our DFT code and VASP agreed within 0.05 eV on a centre and 1 point on a share nine times in ten, but another choice of orbitals often changes a share by 10 to 60% of itself, and typically moves a centre by 0.1 eV, or by 0.3 for an early metal's d and 0.7 for a metal's p."}, "notes": ["Our DFT code projects the states on free atoms' orbitals, made orthogonal by Löwdin's method, and our own script averages over energy, so counts and shares are approximate.", "A shell's centre is the mean energy of the middle 80% of its filled states, over all its element's atoms, and its marks are the means around their 10% and 90% points. Its count includes its share of the bonds, so a formally empty shell has one too.", "What a shell has below the lowest energy that is counted, as in the 2s bands of N, O and F, is left out, so its count can be short.", "In our tests against measurement (in arXiv:1505.05245 and arXiv:2007.11150), r²SCAN put the d states of Zn and Cd 1.6 to 3.2 eV too high.", "Energies are from the valence-band top, and states are counted down to −12 eV, or −17 for Zn 3d. A shell may have gaps between its marks, so its centre is a mean and needn't be a level. Weight in a distant band can pull a mark far out, and the centre too.", "The shares of the highest filled and the lowest empty state are means over any states that are degenerate with them. Those within 0.3 eV can differ, since a flatter band nearby can outweigh that state.", "The rest of the states lies in shells that aren't named, such as most elements' outer s, or in no orbital, as between the atoms. Most metals' empty p shells aren't projected on, so their neighbours' counts and shares take in part of that weight.", "The d shell of Sc is wide enough to take in part of the neighbours' states, so its weight in the filled states can be too high.", "The remaining notes are on the crystal's structure and ground state.", "The gap in r²SCAN is typically 20 to 30% too narrow, by our tests."], "values": {"filled_shells": {"Zn 3d": {"electrons_per_atom": 9.9, "centre_eV": -4.25, "lower_mark_eV": -5.1, "upper_mark_eV": -1.9}, "Sc 3d": {"electrons_per_atom": 1.2, "centre_eV": -3.1, "lower_mark_eV": -4.8, "upper_mark_eV": -1.2}, "O 2p": {"electrons_per_atom": 5.1, "centre_eV": -2.44, "lower_mark_eV": -4.8, "upper_mark_eV": -0.6}}, "shares_within_0.3_eV_of_the_valence_band_top_percent": {"O 2p": 80, "Zn 3d": 17, "Sc 3d": 1, "the rest": 2}, "shares_within_0.3_eV_of_the_conduction_band_bottom_percent": {"Sc 3d": 84, "O 2p": 3, "the rest": 13}, "shares_of_the_highest_filled_state_percent": {"O 2p": 81, "Zn 3d": 17, "the rest": 2}, "shares_of_the_lowest_empty_state_percent": {"Sc 3d": 95, "O 2p": 2, "the rest": 3}}, "structure": {"cell": {"a": 3.341, "c": 34.065}, "sites": [["Zn", "3a", 0, 0, 0], ["Zn", "3a", 0, 0, 0.1607], ["Sc", "3a", 0, 0, 0.4138], ["Sc", "3a", 0, 0, 0.5801], ["O", "3a", 0, 0, 0.0808], ["O", "3a", 0, 0, 0.2181], ["O", "3a", 0, 0, 0.3516], ["O", "3a", 0, 0, 0.4765], ["O", "3a", 0, 0, 0.9427]], "relaxed_in": "r²SCAN", "starting_structure": "a calculated one from the Alexandria database"}, "ground_state": {"method": "r²SCAN", "program": "our DFT code", "energy_above_hull_meV_per_atom": 106, "magnetic_order": "none"}, "run_times": {"this_property": ["Our DFT code, r²SCAN single point with density of states (9 atoms, 9×9×9 k-mesh, 19×19×19 k-mesh for the density of states): 28 s on 16 vCPUs (AMD EPYC)."]}}